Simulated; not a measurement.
{"formula": "Co3Ir5", "space_group": "C2/c", "property": "plasma frequency and Fermi velocity", "method": {"name": "r²SCAN", "program": "The DFT code and BoltzTraP2 26.3.1", "known_error": "In our tests on 28 metals, its plasma frequencies missed the measured ones by 13% in the median and were mostly too high, most of all in the magnets Fe and FeSn, at 1.7 and 2.6 times the measured."}, "notes": ["BoltzTraP2 interpolated the bands from 5681 irreducible k-points. The sums over the Fermi surface are at 300 K, without spin–orbit coupling. The plasma frequency is Drude's, unscreened. All electrons are taken to have one mean free path λ, which isn't calculated. Correlations that make electrons heavier are left out.", "These are the figures of the magnetic order that is given, and can change much with that order.", "The remaining notes are on the crystal's structure and ground state.", "r²SCAN puts the magnetic metals Cr, Fe and Co too low in energy beside many of their compounds, so one that has been made can seem unstable, most of all where that element is among its competing phases.", "r²SCAN can give a metal moments that are too large, or that the real one lacks, and can choose the wrong order."], "structure": {"cell": {"a": 10.066, "b": 9.259, "c": 5.029, "beta": 116.16}, "sites": [["Co", "4e", 0, 0.0432, 0.25], ["Co", "8f", 0.1248, 0.289, 0.4964], ["Ir", "4e", 0, 0.5405, 0.25], ["Ir", "8f", 0.1223, 0.207, 0.0025], ["Ir", "8f", 0.2457, 0.0416, 0.7451]], "relaxed_in": "r²SCAN", "starting_structure": "a calculated one from the Alexandria database"}, "values": {"plasma_frequency_eV": 3.87, "rms_fermi_velocity_1e5_m_per_s": 2.92, "resistivity_times_mean_free_path_1e-16_ohm_m2": 10.5, "lowest_plasma_frequency_eV": 3.43, "highest_plasma_frequency_eV": 4.31, "resistivity_times_mean_free_path_along_best_axis_1e-16_ohm_m2": 8.41, "resistivity_times_mean_free_path_along_worst_axis_1e-16_ohm_m2": 13.2, "spin_polarisation_of_current_percent": -52}, "ground_state": {"method": "r²SCAN", "program": "dft", "energy_above_hull_meV_per_atom": 42, "magnetic_order": "ferromagnetic"}, "notes_on_the_results": {"notes": ["The plasma frequency is 4.31 eV at 16° from [10−1], 3.82 at 24° from [101] and 3.43 along b, with a root mean square of 3.87.", "The resistivity times λ is 8.41 × 10⁻¹⁶ Ω m² at 16° from [10−1], 11.1 at 24° from [101] and 13.2 along b, with a harmonic mean of 10.5.", "The mean plasma frequency is 1.90 eV for the majority spin and 3.37 eV for the minority spin, which add in squares. In these sums the two spins have 0.38 and 0.50 states per eV and atom, with root-mean-square velocities of 2.17 and 3.37 × 10⁵ m/s. With one relaxation time, the current's spin polarisation is 52%, in favour of the minority spin."]}, "run_times": {"this_property": ["r²SCAN single point with band energies, 44 runs (16 atoms, 480 k-points, spin-polarised): from 52 s (bands at 110 k-points) to 1.7 min (bands at 271 k-points) on 16 vCPUs (AMD EPYC), summing to 57 min.", "BoltzTraP2, band interpolation and Boltzmann transport, 4 runs (16 atoms, 26 bands): from 9 s (110 irreducible k-points) to 40 s (2,220 irreducible k-points) on 4 vCPUs (AMD EPYC), summing to 71 s.", "BoltzTraP2, band interpolation and Boltzmann transport (16 atoms, 26 bands, 5,681 irreducible k-points): 1.9 min on 32 vCPUs (AMD EPYC).", "Together these used 16 vCPU-hours."]}}